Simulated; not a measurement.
{"formula": "NiIn2S4", "space_group": "Imma", "property": "electric field gradients and quadrupole couplings", "method": {"name": "r²SCAN", "program": "our DFT code", "known_error": "In our tests on 74 crystals, none a known magnet or with a U, 83 quadrupole couplings lay typically 10% from the measured ones, but small ones can be far off, and in four salts with nearly degenerate d orbitals Fe's Mössbauer splittings were mostly 1.6 to 3 times too large."}, "notes": ["The gradients are for atoms at rest. Vzz is the tensor's principal value of largest size. A coupling is the size of eQVzz/h, for the isotope's tabulated quadrupole moment Q (Stone, IAEA, INDC(NDS)-0833, 2021). A site's number counts its element's sites in the structure's order.", "Spin–orbit coupling is left out, which can move the gradients at and beside In. In our tests it moved some heavy elements' by next to nothing, and Bi's in Bi₂Se₃ by over half.", "The gradient at Ni is less sure than the known error says. In our repeats of gradients over 0.3 × 10²¹ V/m² that passed our other checks, our DFT code's and VASP's sizes differed by over a quarter at 17 of 48 sites of Ni and 12 of 44 of Ir, against 4% of all others.", "The gradients are those of the magnetic state, whose order, uneven filling of the orbitals or slight distortion can give a site a gradient or an asymmetry that the structure's symmetry forbids. Where it makes a site's atoms differ, the largest is given. An NQR line leaves out the hyperfine field of that order, which would split it.", "The remaining notes are on the crystal's structure and ground state.", "r²SCAN can choose the wrong magnetic order, or give one to a crystal that really has none."], "caution": "Some of these results are doubtful; see the notes after them.", "values": {"sites": {"Ni": {"Vzz_1e21_V_per_m2": -0.31, "asymmetry": 0.2, "isotope": "61Ni", "quadrupole_coupling_size_MHz": 1.2, "highest_NQR_line_MHz": 0.602}, "In1": {"Vzz_1e21_V_per_m2": -3.04, "asymmetry": 0.28, "Vzz_axis": "at 26° to its shortest bond (to S)", "isotope": "115In", "quadrupole_coupling_size_MHz": 56.8, "highest_NQR_line_MHz": 9.41}, "In2": {"Vzz_1e21_V_per_m2": -3.53, "asymmetry": 0.91, "Vzz_axis": "along b", "isotope": "115In", "quadrupole_coupling_size_MHz": 65.8, "highest_NQR_line_MHz": 10.2}, "S1": {"Vzz_1e21_V_per_m2": 7.95, "asymmetry": 0.15, "isotope": "33S", "quadrupole_coupling_size_MHz": 13.3, "highest_NQR_line_MHz": 6.69}, "S2": {"Vzz_1e21_V_per_m2": 6.43, "asymmetry": 0.09, "isotope": "33S", "quadrupole_coupling_size_MHz": 10.8, "highest_NQR_line_MHz": 5.4}}}, "structure": {"cell": {"a": 7.426, "b": 7.523, "c": 10.489}, "sites": [["Ni", "4c", 0.25, 0.25, 0.25], ["In", "4a", 0, 0, 0], ["In", "4e", 0, 0.25, 0.6332], ["S", "8h", 0, 0.0349, 0.2458], ["S", "8i", 0.2407, 0.25, 0.018]], "relaxed_in": "r²SCAN", "starting_structure": "a calculated one from the Materials Project"}, "ground_state": {"method": "r²SCAN", "program": "our DFT code", "energy_above_hull_meV_per_atom": 0, "magnetic_order": "antiferromagnetic"}, "notes_on_the_results": {"notes": ["By Löwdin's projections, In1's p orbital along the axis of Vzz holds 0.54 electrons, and the two across it 0.51 each on average; In2's p orbital along the axis of Vzz holds 0.51 electrons, and the two across it 0.49 each on average. These counts move charge from anions to cations, so they compare only between sites with like neighbours, and to about 0.03 electron. In our tests an imbalance of under 0.2 electron followed the gradient poorly.", "Where the asymmetry is near 1, Vzz's sign and axis say little.", "The remaining notes are on the crystal's structure and ground state.", "Without a U, the gap in r²SCAN of a compound with moments on an open d shell can be several times too narrow."]}, "run_times": {"this_property": ["Our DFT code, r²SCAN single point with electric field gradients (28 atoms, 72 k-points, spin-polarised): 35 s on 16 vCPUs (AMD EPYC).", "Our DFT code, r²SCAN single point (28 atoms, 72 k-points, spin-polarised): 36 s on 16 vCPUs (AMD EPYC).", "Together these used 19 vCPU-minutes."]}}